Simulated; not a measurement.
{"formula": "MgNiMn3O8", "space_group": "R-3m", "property": "lattice thermal conductivity", "of": {"temperature_K": 600}, "method": {"name": "the phonons' Boltzmann equation with three-phonon, four-phonon and isotope scattering but none by spins, and wave-like tunnelling between branches, on forces from r²SCAN+U", "program": "The DFT code, phono3py 4.13 and FourPhonon 1.3, with our own scripts for the force constants", "known_error": "In our test of r²SCAN near 300 K on 44 crystals that are bonded in three dimensions, it lay typically 13% above single crystals' measured values and 50% above polycrystals', and one in ten was off by a factor of 2. None of those was a metal or a magnet, or held hydrogen."}, "notes": ["The crystal is taken as perfectly ordered, and any mixing of its elements on one kind of site, as in a solid solution, would usually lower the conductivity, and greatly if their masses differ widely.", "The conductivity is a mean over directions, for the perfect lattice as it is at 0 K, whether or not that survives to this temperature.", "The force constants were fitted to the forces in 88 randomly displaced supercells, with Born charges found by perturbation theory with PBEsol+U, on the crystal as relaxed in that, with a U of 3.9 eV on Mn and 6.2 eV on Ni.", "The forces are those of the ferrimagnetic state that was calculated, at 0 K. Heat that the spins carry is left out, and so is their scattering of phonons. That scattering would lower the lattice's part, above all where the spins are disordered. In our test at 300 K, MnF₂, MnO and MnTe, and NiO and Fe₂O₃ with a U, came out at 0.7 to 1.4 times their measured conductivities, but Cr₂O₃ at 3.4 times.", "The strongest bonds set the cubic forces' share, which says little of a loosely held atom.", "The carriers' medians are weighted by the heat that each mode carries, and that of the free path needn't be the product of the other two. These medians follow whichever modes still carry the heat, so more scattering can raise them.", "The carriers' speed along a direction is only its part that way, and the figures that name no direction are of the mean.", "Branches are counted from the lowest at each wavevector.", "The phonons' mesh has 729 wavevectors, and a listed mode's share of the heat is that of all its equivalent wavevectors together. The modes nearest Γ also stand for the longer waves that the mesh misses, so their shares, and those of the lowest frequencies, depend on the mesh.", "Tunnelling between branches is in the conductivity, and is left out of the shares of the heat and of the medians.", "An element's sites are numbered in the order in which the structure lists them.", "The heat capacity and the diffusivity too are the vibrations' alone.", "Wavevectors q are in the reciprocal axes of the conventional cell.", "The remaining notes are on the crystal's structure and ground state.", "In our tests on oxides, the gap in r²SCAN with a U missed measured ones by 0.5 eV on average, and was about as often too wide as too narrow.", "r²SCAN+U can choose the wrong magnetic order, or give one to a crystal that really has none."], "values": {"conductivity_W_per_m_K": 8.3, "conductivity_by_axis_W_per_m_K": {"a": 10, "b": 10, "c": 4.5}, "isotopically_pure_conductivity_W_per_m_K": 8.4, "conductivity_in_100_nm_grains_W_per_m_K": 6.1, "conductivity_by_axis_within_one_100_nm_grain_W_per_m_K": {"a": 7.6, "b": 7.6, "c": 3.1}, "frequency_below_which_heat_is_carried_in_100_nm_grains_cm-1": {"50%": 112, "90%": 375}, "percent_of_heat_by_the_lowest_three_branches_in_100_nm_grains": 70, "lattice_thermal_diffusivity_mm2_per_s": 2.4, "isochoric_heat_capacity_MJ_per_m3_K": 3.51, "heat_carriers": {"median_free_path_nm": 24, "median_speed_km_per_s": 4.2, "median_lifetime_ps": 4.8, "percent_of_heat_capacity_that_carries_half_the_heat": 0.96}, "heat_carriers_along_the_best_direction": {"median_speed_km_per_s": 3.7, "median_lifetime_ps": 4.4, "percent_of_heat_capacity_that_carries_half_the_heat": 0.62}, "heat_carriers_along_the_worst_direction": {"median_speed_km_per_s": 2.7, "median_lifetime_ps": 7.7, "percent_of_heat_capacity_that_carries_half_the_heat": 0.31}, "frequency_below_which_heat_is_carried_cm-1": {"50%": 92, "90%": 292}, "percent_of_heat_by_frequency_cm-1": {"0 to 50": 19, "50 to 100": 36, "100 to 150": 20, "150 to 200": 8, "200 to 250": 4, "250 to 300": 2, "300 to 350": 2, "350 to 400": 2, "400 to 450": 1, "450 to 500": 2, "over 500": 3}, "percent_of_heat_by_branch": {"1": 20, "2": 31, "3": 26, "4": 4, "5": 2, "6": 1, "7 to 39": 16}, "modes_that_carry_the_most_heat": [{"branch": 3, "at": "q = (1/9, 0, 0)", "equivalent_wavevectors": 6, "frequency_cm-1": 61, "speed_km_per_s": 8.1, "lifetime_ps": 18, "percent_of_heat": 6.2}, {"branch": 2, "at": "q = (1/9, 0, 0)", "equivalent_wavevectors": 6, "frequency_cm-1": 38, "speed_km_per_s": 5.1, "lifetime_ps": 33, "percent_of_heat": 4.6}, {"branch": 3, "at": "q = (1/9, 0, 1/3)", "equivalent_wavevectors": 6, "frequency_cm-1": 70, "speed_km_per_s": 7.3, "lifetime_ps": 14, "percent_of_heat": 3.9}, {"branch": 2, "at": "q = (0, 1/9, 1/3)", "equivalent_wavevectors": 6, "frequency_cm-1": 46, "speed_km_per_s": 4.7, "lifetime_ps": 32, "percent_of_heat": 3.5}, {"branch": 1, "at": "q = (0, 1/9, 1/3)", "equivalent_wavevectors": 6, "frequency_cm-1": 43, "speed_km_per_s": 3.9, "lifetime_ps": 30, "percent_of_heat": 2.3}, {"branch": 3, "at": "q = (0, 1/9, 1/3)", "equivalent_wavevectors": 6, "frequency_cm-1": 70, "speed_km_per_s": 7.2, "lifetime_ps": 8.0, "percent_of_heat": 2.1}, {"branch": 1, "at": "q = (1/9, 0, 1/3)", "equivalent_wavevectors": 6, "frequency_cm-1": 43, "speed_km_per_s": 4.0, "lifetime_ps": 25, "percent_of_heat": 2.0}, {"branch": 3, "at": "q = (0, 0, 1/3)", "equivalent_wavevectors": 2, "frequency_cm-1": 44, "speed_km_per_s": 5.6, "lifetime_ps": 27, "percent_of_heat": 1.8}], "heat_capacity_weighted_anharmonic_linewidth_percent_of_frequency": 2.1, "cubic_forces_at_classical_thermal_displacements_percent_of_harmonic": 19, "four_phonon_percent_of_heat_carrying_phonons_scattering": 7, "tunnelling_percent_of_conductivity": 7}, "structure": {"cell": {"a": 5.79, "c": 14.433}, "sites": [["Mg", "3a", 0, 0, 0], ["Ni", "3b", 0, 0, 0.5], ["Mn", "9e", 0.5, 0, 0], ["O", "6c", 0, 0, 0.2662], ["O", "18h", 0.1542, 0.8458, 0.5969]], "relaxed_in": "r²SCAN+U (U = 2.4 eV on Ni and 1.7 eV on Mn)", "starting_structure": "a calculated one from the Materials Project"}, "ground_state": {"method": "r²SCAN+U", "program": "dft", "energy_above_hull_meV_per_atom": 43, "magnetic_order": "ferrimagnetic"}, "notes_on_the_results": {"notes": ["The conductivity would be 8% higher without four-phonon scattering, and unchanged in the relaxation-time approximation.", "Our own correction for the longest sound waves, which phono3py's mesh samples poorly, gives 11% of the conductivity.", "The grains' walls are taken to scatter every phonon. The conductivity in grains includes 0.58 W/(m K) of tunnelling, which was calculated again with the walls' scattering added to the modes' widths. The values by axis within one grain include tunnelling.", "Tunnelling isn't calculated again for the mean values without four-phonon scattering and with one isotope of each element, but is held at 0.58 W/(m K).", "By the fitted force constants, the lowest optical mode at Γ is 164 cm⁻¹, with 55% of its kinetic energy on Ni, 34% on Mn and 11% on O; and the lowest mode of the waves that double the cell, at q = (0, 0, 3/2), is 68 cm⁻¹, moving the atoms mostly perpendicular to c, with 56% of its kinetic energy on Mn and 37% on O (25% on O2 and 12% on O1). A mode can be low because its atoms are heavy, so these shares needn't show which atom is held most loosely.", "A separate calculation of its harmonic spectrum, by frozen waves, found no imaginary mode at its own wavevectors."]}, "run_times": {"this_property": ["Drawing of randomly displaced supercells: 2 s on 4 vCPUs (AMD EPYC).", "r²SCAN+U single point, 92 runs (spin-polarised): from 11 s (39 atoms, 9 k-points) to 35 s (65 atoms, 9 k-points) on 16 vCPUs (AMD EPYC), summing to 34 min.", "PBEsol+U single point, 2 runs (13 atoms, spin-polarised): 10 s (4×4×4 k-mesh) and 23 s (320 k-points) on 4 vCPUs (Intel Xeon Platinum 8488C).", "PBEsol+U relaxation (13 atoms, 4×4×4 k-mesh, spin-polarised, 6 steps): 4 s on one H100 GPU.", "PBEsol+U single point with band energies, 3 runs (13 atoms, 320 k-points, spin-polarised): from 17 s (bands at 18 k-points) to 36 s (bands at 61 k-points) on 4 vCPUs (Intel Xeon), summing to 79 s.", "PBEsol+U DFPT permittivity and Born charges with their ground state (13 atoms, 5×5×5 k-mesh, further k-points of its own for the field's response, spin-polarised): 53 s on 4 vCPUs (Intel Xeon 6975P-C).", "phono3py and FourPhonon, phonon Boltzmann transport with three-phonon scattering and randomly sampled four-phonon processes, after a fit of force constants to given forces (13 atoms, 729 three-phonon q-points): 3.7 min on 16 vCPUs (Intel Xeon).", "Together these used 10 vCPU-hours and 4 s of an H100."]}}